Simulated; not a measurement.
{"formula": "MgIn2As2", "space_group": "P6_3/mmc", "property": "relaxed structure and formation energy", "method": {"name": "r²SCAN", "program": "dft", "known_error": "On compounds other than oxides and halides in our tests, it missed measured formation enthalpies by 0.06 eV per atom and volumes by 1.6% on average. Its competing phases and elements may have used any of our builds. Put on one zero, their energies agreed within 0.13 meV per atom in nine of ten, but about one magnetic run in fifty ended in another state."}, "notes": ["A learned potential took the relaxation's first steps, and DFT finished it. No distortion of lower symmetry was looked for, except any that an order of spins or orbitals brings, so the crystal may be unstable against one.", "The hull is built from a list of measured and predicted phases of these elements, in the same method. Most of those were relaxed by a learned potential and then loosely by DFT, which in a few left the potential's cell as it was.", "The states at the Fermi level are averaged over about 0.1 eV.", "Our list of phases has no other structure of this formula, so none was compared."], "values": {"formation_energy_eV_per_atom": -0.41, "energy_above_hull_meV_per_atom": 62, "cohesive_energy_eV_per_atom": 2.86, "band_gap_eV": 0.0, "states_at_fermi_level_per_eV_per_atom": 0.07, "unenhanced_sommerfeld_coefficient_mJ_per_K2_per_mol_of_atoms": 0.17, "density_g_per_cm3": 5.4, "volume_Å3_per_atom": 24.84, "magnetic_order": "none", "dimensions_of_bonding": 3, "is_polar": false, "nearest_neighbours_Å": {"In–As": 2.69, "Mg–As": 2.85}, "neighbours": {"Mg": "6 As at 2.85 Å [MgAs₆ octahedron]", "In": "3 As at 2.69 Å and 1 In at 2.81 Å [InAs₃, with angles of 98°]", "As": "3 In at 2.69 Å and 3 Mg at 2.85 Å"}, "shortest_distances_of_other_pairs_Å": {"Mg–In": 3.75}, "lowest_mixture_of_other_formulas": [{"formula": "InAs", "space_group": "F-43m", "share_of_atoms": 0.533, "formation_energy_eV_per_atom": -0.39, "structure_is_from": "the Materials Project"}, {"formula": "Mg3As2", "space_group": "Ia-3", "share_of_atoms": 0.333, "formation_energy_eV_per_atom": -0.794, "structure_is_from": "the Materials Project"}, {"formula": "In", "share_of_atoms": 0.133}], "energy_above_that_mixture_meV_per_atom": 62}, "structure": {"cell": {"a": 4.067, "c": 17.339}, "sites": [["Mg", "2a", 0, 0, 0], ["In", "4f", "1/3", "2/3", 0.169], ["As", "4f", "1/3", "2/3", 0.593]], "relaxed_in": "r²SCAN", "before_relaxation": {"source": "a guess, made by putting other elements into another crystal's structure, and relaxing or resizing it with learned potentials", "space_group": "P6_3/mmc", "cell": {"a": 4.067, "c": 17.311}, "sites": [["Mg", "2a", 0, 0, 0], ["In", "4f", "1/3", "2/3", 0.169], ["As", "4f", "1/3", "2/3", 0.593]]}}, "notes_on_the_results": {"notes": ["Through its 6 As, Mg shares edges with 6 Mg and 6 In, and corners with 6 In. Through its 3 As, In shares edges with 3 Mg, and corners with 3 Mg and 6 In (In–As–In 98°).", "The formation energy is relative to hcp Mg, tetragonal In and black As (not its usual form).", "The relaxed crystal is itself among the listed phases, one built by analogy with a form of SrIn₂As₂.", "No moments survive from a start with parallel spins.", "Its electrons could fill whole bands, but these overlap the next by at least 0.70 eV."]}, "run_times": {"relaxation_and_ground_state": ["The learned potential PET-MAD, first guess at the structure, which DFT may not use (10 atoms): 17 s on 4 vCPUs (AMD EPYC).", "r²SCAN single point, 4 runs (10 atoms): from 10 s (162 k-points, light settings) to 16 s (162 k-points, spin-polarised, light settings) on 4 vCPUs (AMD EPYC), summing to 50 s.", "r²SCAN relaxation (10 atoms, 243 k-points, 4 steps): 8 s on 16 vCPUs (AMD EPYC).", "r²SCAN single point with band energies (10 atoms, 300 k-points, bands at 96 k-points): 10 s on 16 vCPUs (AMD EPYC).", "Together these used 9.3 vCPU-minutes."]}}